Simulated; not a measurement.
{"formula": "Cs2Sc2ZrSe6", "space_group": "C2/m", "property": "spin–orbit splittings at the band edges", "method": {"name": "r²SCAN with spin–orbit coupling", "program": "dft", "known_error": "In our tests on 11 semiconductors with no atom heavier than tellurium, r²SCAN's split-off energies were typically 5% under the measured ones (in Carrier and Wei, arXiv:cond-mat/0403409), while its gaps are usually too narrow, and its spin splittings have had only one test against measurement (Sakano et al., arXiv:1205.3005)."}, "notes": ["The bands, and so the gap, were made self-consistent with spin–orbit coupling, with no atom moved.", "The crystal has an inversion, which with time reversal keeps every level twofold, so no band's spins are split.", "Coordinates of k are in the reciprocal axes of the conventional cell.", "The remaining notes are on the crystal's structure and ground state.", "The gap in r²SCAN+rVV10 is typically 20 to 30% too narrow, by our tests."], "caution": "Some of these results are doubtful; see the notes after them.", "structure": {"cell": {"a": 6.764, "b": 11.722, "c": 8.757, "beta": 105.04}, "sites": [["Cs", "4g", 0, 0.1669, 0], ["Sc", "4h", 0, 0.3328, 0.5], ["Zr", "2c", 0, 0, 0.5], ["Se", "4i", 0.2737, 0, 0.3218], ["Se", "8j", 0.227, 0.1645, 0.6785]], "relaxed_in": "r²SCAN+rVV10", "starting_structure": "a calculated one from the Alexandria database"}, "values": {"r²SCAN_gap_without_the_coupling_eV": 1.41, "r²SCAN_gap_with_the_coupling_eV": 1.27, "valence_top_at": "Γ", "conduction_bottom_at": "zone-boundary point k = (0, 1, 0)", "valence_spin_splitting_meV": 0, "valence_spin_splitting_coefficient_α_eV_Å": 0, "conduction_spin_splitting_meV": 0, "conduction_spin_splitting_coefficient_α_eV_Å": 0}, "ground_state": {"method": "r²SCAN+rVV10", "program": "dft", "energy_above_hull_meV_per_atom": 0, "magnetic_order": "none"}, "notes_on_the_results": {"notes": ["Without the coupling, the valence edge at Γ has three levels within 621 meV. With it, the second pair of levels there lies 224 meV lower than the first, and the third 835 meV lower. The closest fit to one threefold level has a split-off energy of 426 meV. That doesn't count as a value, since levels so far apart may be unrelated, and fit by chance.", "Without the coupling, the conduction edge isn't a threefold level that lies clear of the other bands, so it gets no split-off energy."]}, "run_times": {"this_property": ["r²SCAN single point, 2 runs (11 atoms): 10 s (30 k-points) and 40 s (120 k-points) on 4 vCPUs (Intel Xeon).", "r²SCAN single point with band energies (11 atoms, 30 k-points, bands at 76 k-points): 8 s on 16 vCPUs (Intel Xeon).", "r²SCAN single point with band energies (11 atoms, 30 k-points, bands at 10 k-points): 11 s on 4 vCPUs (Intel Xeon).", "r²SCAN+SOC single point with band energies (11 atoms, 30 k-points, with a search for the band edges over many further k-points): 28 s on 16 vCPUs (Intel Xeon).", "Together these used 14 vCPU-minutes."]}}